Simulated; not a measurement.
{"formula": "CdFe2I2Br6", "space_group": "P-3", "property": "band gap", "method": {"name": "HSE06, without phonons or spin–orbit coupling, but for the values that name the coupling", "program": "dft", "known_error": "In our tests on 44 magnetic insulators of 3d metals, HSE06 missed the measured gap, mostly an edge of absorption, by 0.7 eV on average, and was usually too wide."}, "notes": ["HSE06's band edges were sought on its k-mesh, at points where the ground state's bands lie at or near their edges, and where its own levels pointed to a narrower gap. So a place that symmetry doesn't fix is usually taken from those bands, and is only rough.", "That is with the moments along c, and is only an estimate, since a magnet's band edges may be other states in the two methods.", "Coordinates of k are in the reciprocal axes of the conventional cell.", "The remaining notes are on the crystal's structure and ground state.", "r²SCAN+U+rVV10 can choose the wrong magnetic order, or give one to a crystal that really has none."], "values": {"band_gap_eV": 1.99, "gap_type": "indirect, but nearly direct", "valence_top_at": "near k = (0.67, −0.33, 0.17)", "conduction_bottom_at": "H", "least_direct_gap_eV": 2.0, "least_direct_gap_at": "near k = (0.67, −0.33, 0.25)", "band_gap_with_spin_orbit_eV": 1.93, "sizes_of_the_largest_moments_within_atomic_spheres_μB": {"Fe": 3.88, "I": 0.18, "Br": 0.1}}, "structure": {"cell": {"a": 6.735, "c": 9.867}, "sites": [["Cd", "1a", 0, 0, 0], ["Fe", "2d", "1/3", "2/3", 0.2372], ["I", "2d", "1/3", "2/3", 0.4885], ["Br", "6g", -0.0093, 0.3311, 0.1636]], "relaxed_in": "r²SCAN+U+rVV10 (U = 2.5 eV on Fe)", "starting_structure": "a calculated one from the Alexandria database"}, "ground_state": {"method": "r²SCAN+U+rVV10", "program": "dft", "energy_above_hull_meV_per_atom": 150, "band_gap_eV": 1.31, "band_gap_with_spin_orbit_eV": 1.25, "magnetic_order": "antiferromagnetic"}, "notes_on_the_results": {"notes": ["At their nearest, the two edges' k-points lie 0.21 Å⁻¹ apart.", "The gap with spin–orbit coupling is HSE06's, less the 0.06 eV that the coupling takes from the gap in r²SCAN+U+rVV10 on this structure."]}, "run_times": {"this_property": ["HSE06 single point with band energies (11 atoms, 18 k-points, bands at 5 k-points, spin-polarised): 51 s on 16 vCPUs (AMD EPYC)."]}}